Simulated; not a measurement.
{"material": "VSi₂ on H-terminated diamond(110)", "family": "contacts to diamond", "design": {"semiconductor": "diamond", "face": "(110)", "contact": "VSi2", "termination": "H"}, "name": "VSi₂ on H-terminated diamond(110)", "semiconductor": "diamond", "semiconductor_face": "(110)", "contact": "VSi2", "contact_structure": "CrSi₂ type", "contact_space_group": "P6_222", "spin": "none, so any magnetic order is left out", "terminating_element": "H", "segregated_element": null, "method": "Periodic cells of alternating semiconductor and contact, each with two interfaces and its own orientation of the contact, which takes the strain. The learned potential PET-MAD chose each cell's endings and arrangement. Our DFT code then relaxed all but the semiconductor's middle in r²SCAN (PAW, 480 eV). A barrier joins r²SCAN's Fermi level to the bulk's HSE06 band edges through the electrostatic potential in that middle, with spin–orbit coupling in the valence edge. It and the interface energy are means of the cell's two interfaces. The interface energy is against the bulk semiconductor and the strained contact, whose strain energy is the learned potential's, at the chemical potentials given, which are in the middle of any range that is left free, and against the pure element for any added atoms. That with no reservoir has each cell at the potentials that favour it least, of those that the two crystals allow. A relaxation has settled once its forces are under 0.12 eV/Å and the next step promises under 0.03 eV, or once they are under 0.35 eV/Å and two steps have gained under 0.03 eV.", "check_against_measurements": {"summary": "This method failed its comparison with measurements on such contacts. Against published hole barriers of 38 contacts on bare or terminated diamond, it was 0.62 eV off (root mean square), and 0.31 eV too high on average. The difference between two contacts or terminations was 0.66 eV off, which ties with the 0.67 eV of predicting none. Compounds and interface energies are unchecked. That comparison came before terminated faces were made to keep their order, and a rerun of most of those cases was no better. The calculated gap is 5.30 eV, against a measured 5.47 (as quoted by Baumann and Nemanich, Journal of Applied Physics 83, 2072, 1998). So these values are this method's, and aren't known to be a real contact's.", "properties": {}}, "notes": ["with one cell, the barrier is that of the arrangement found, and another search could give a different one", "every interface is clean and at 0 K; the search lets the outer 3 to 4 Å of each crystal mix, which for a reactive metal can take up most or all of the contact, as that may be only 11 Å thick", "the search is short and can miss the lowest arrangement, and the barriers have no image lowering or band bending", "the k-mesh is shifted to leave out the zone's centre, so states at a band's very edge aren't sampled; a negative barrier means that the Fermi level lies in the band, and its size is rough", "VASP supplied the band edges' small steps from the k-mesh to the true extrema, and the spin–orbit shift", "each face has one terminating atom for each of its outer atoms, and the search favoured arrangements that keep that layer on it under the contact"], "caution": "Some of these results are doubtful; see the notes after them.", "electron_barrier_eV": 4.98, "hole_barrier_eV": 0.32, "hse06_band_gap_eV": 5.3, "interface_energy_J_per_m2": 1.45, "interface_energy_with_no_reservoir_J_per_m2": 1.65, "values_are": "means over the cells", "cells_without_a_result": 0, "barrier_standard_error_eV": 0.14, "barrier_standard_error_is": "from the 0.14 eV by which such a contact's cells usually scatter", "chemical_potentials_against_the_elements_eV": {"C": 0.0, "V": -0.7, "Si": -0.35}, "cells": [{"contact_face": "(10-10)", "contact_strains_percent": [-2.5, -3.7], "area_angstrom2": 26.9, "formula": "C78H12Si24V11", "electron_barrier_eV": 4.98, "hole_barrier_eV": 0.32, "interface_energy_J_per_m2": 1.45, "rough_electron_barriers_at_the_semiconductors_upper_and_lower_faces_from_the_field_in_its_middle_eV": [4.91, 5.05], "k_mesh": [6, 4, 1], "largest_force_eV_per_angstrom": 0.219, "relaxation_settled": true, "thickest_mixed_layer_angstrom": 0.0, "contact_atoms": 35, "contact_atoms_over_3.6_angstrom_from_the_semiconductors": 35, "structure_from_the_learned_potential": {"lattice_angstrom": [[2.518, 3.561, 0.0], [-5.035, 3.561, 0.0], [-1.253, 1.934, 37.07]], "species": ["V", "Si", "Si", "Si", "V", "V", "Si", "Si", "Si", "H", "H", "H", "H", "H", "H", "C", "C", "C", "C", "C", "C", "C", "C", "C", "C", "C", "C", "C", "C", "C", "C", "C", "C", "C", "C", "C", "C", "C", "C", "C", "C", "C", "C", "C", "C", "C", "C", "C", "C", "C", "C", "C", "C", "C", "C", "C", "C", "C", "C", "C", "C", "C", "C", "C", "C", "C", "C", "C", "C", "C", "C", "C", "C", "C", "C", "C", "C", "C", "C", "C", "C", "C", "C", "C", "C", "C", "C", "C", "C", "C", "C", "C", "C", "H", "H", "H", "H", "H", "H", "Si", "Si", "Si", "V", "V", "Si", "Si", "Si", "V", "Si", "Si", "Si", "V", "V", "Si", "Si", "Si", "V", "Si", "Si", "Si", "V", "V", "Si", "Si", "Si"], "cartesian_positions_angstrom": [[-1.201, 6.56, -13.946], [-1.376, 2.751, -13.322], [1.494, 3.247, -13.32], [-2.458, 4.78, -12.555], [-0.096, 4.52, -12.007], [0.212, 1.479, -12.006], [-1.201, 6.562, -11.276], [1.517, 3.072, -10.739], [-1.4, 2.936, -10.736], [-1.258, 4.769, -7.819], [-2.515, 6.8, -7.812], [-1.255, 1.199, -7.811], [-3.779, 4.761, -7.817], [-0.002, 3.247, -7.814], [-2.513, 3.24, -7.811], [-2.518, 6.212, -6.892], [-1.257, 1.795, -6.894], [1.258, 1.796, -6.9], [-1.259, 5.358, -6.897], [-0.001, 2.653, -6.896], [-2.516, 2.649, -6.891], [0.0, 3.563, -5.666], [-1.259, 4.446, -5.666], [-3.778, 4.446, -5.668], [0.001, -0.001, -5.662], [1.261, 4.444, -5.661], [-2.519, 3.563, -5.666], [0.0, 2.671, -4.406], [-2.517, 2.673, -4.406], [-3.777, 5.337, -4.407], [-1.26, 1.78, -4.404], [-1.256, 5.338, -4.406], [-2.517, 6.228, -4.403], [-2.518, 3.561, -3.147], [-1.259, 4.451, -3.147], [-2.518, 7.121, -3.147], [-3.777, 4.451, -3.147], [0.0, 3.561, -3.147], [-1.259, 0.89, -3.147], [-1.259, 5.341, -1.888], [-2.518, 2.67, -1.888], [-3.777, 5.341, -1.888], [-2.518, 6.231, -1.888], [-1.259, 1.78, -1.888], [0.0, 2.67, -1.888], [-2.518, 3.561, -0.629], [-1.259, 4.451, -0.629], [-2.518, 7.121, -0.629], [-3.777, 4.451, -0.629], [0.0, 3.561, -0.629], [1.259, 4.451, -0.629], [-1.259, 5.341, 0.629], [-2.518, 2.67, 0.629], [-3.777, 5.341, 0.629], [-2.518, 6.231, 0.629], [-1.259, 1.78, 0.629], [0.0, 2.67, 0.629], [-2.518, 3.561, 1.888], [-1.259, 4.451, 1.888], [-2.518, 7.121, 1.888], [-3.777, 4.451, 1.888], [0.0, 3.561, 1.888], [1.259, 4.451, 1.888], [-1.259, 5.341, 3.147], [-2.518, 2.67, 3.147], [-3.777, 5.341, 3.147], [-2.518, 6.231, 3.147], [-1.259, 1.78, 3.147], [0.0, 2.67, 3.147], [-0.001, 0.001, 4.405], [-0.001, 3.563, 4.403], [-2.521, 3.562, 4.404], [1.259, 4.453, 4.404], [-1.262, 4.453, 4.403], [-3.779, 4.454, 4.405], [-1.262, 5.343, 5.66], [-1.266, 1.78, 5.662], [-2.523, 6.23, 5.66], [-0.008, 2.672, 5.662], [-2.522, 2.673, 5.662], [1.252, 1.784, 5.662], [1.254, 4.448, 6.922], [2.512, 3.564, 6.916], [-0.006, 3.566, 6.92], [-1.265, 4.45, 6.92], [-2.524, 3.566, 6.92], [-3.784, 4.45, 6.92], [-0.007, 2.654, 8.147], [-2.524, 6.214, 8.144], [-1.265, 5.363, 8.147], [-1.266, 1.801, 8.152], [-2.526, 2.654, 8.146], [1.252, 1.801, 8.15], [-2.518, 6.813, 9.058], [-1.267, 4.762, 9.06], [-2.526, 3.248, 9.063], [-0.008, 3.246, 9.065], [-1.265, 1.206, 9.07], [-3.78, 4.768, 9.07], [-0.765, 3.541, 11.973], [-1.612, 6.326, 11.991], [0.068, 1.373, 12.52], [-2.222, 1.734, 13.255], [-2.677, 4.569, 13.257], [1.327, 3.153, 13.804], [-0.945, 3.501, 14.567], [-3.952, 2.805, 14.572], [0.067, 1.372, 15.195], [-2.662, 4.633, 15.864], [-2.237, 1.67, 15.866], [1.326, 3.151, 16.451], [-3.919, 2.844, 17.19], [-0.985, 3.46, 17.191], [0.067, 1.372, 17.875], [-2.228, 1.688, 18.51], [-2.675, 4.617, 18.513], [1.324, 3.152, 19.16], [-3.909, 2.872, 19.805], [-0.994, 3.432, 19.807], [0.065, 1.371, 20.444], [-2.654, 4.636, 21.126], [-2.254, 1.668, 21.127], [1.324, 3.154, 21.868], [-0.985, 3.45, 22.452], [-3.922, 2.857, 22.454]]}, "structure_relaxed_in_r2scan": {"lattice_angstrom": [[2.518, 3.561, 0.0], [-5.035, 3.561, 0.0], [-1.248, 1.922, 37.01]], "species": ["V", "Si", "Si", "Si", "V", "V", "Si", "Si", "Si", "H", "H", "H", "H", "H", "H", "C", "C", "C", "C", "C", "C", "C", "C", "C", "C", "C", "C", "C", "C", "C", "C", "C", "C", "C", "C", "C", "C", "C", "C", "C", "C", "C", "C", "C", "C", "C", "C", "C", "C", "C", "C", "C", "C", "C", "C", "C", "C", "C", "C", "C", "C", "C", "C", "C", "C", "C", "C", "C", "C", "C", "C", "C", "C", "C", "C", "C", "C", "C", "C", "C", "C", "C", "C", "C", "C", "C", "C", "C", "C", "C", "C", "C", "C", "H", "H", "H", "H", "H", "H", "Si", "Si", "Si", "V", "V", "Si", "Si", "Si", "V", "Si", "Si", "Si", "V", "V", "Si", "Si", "Si", "V", "Si", "Si", "Si", "V", "V", "Si", "Si", "Si"], "cartesian_positions_angstrom": [[-1.202, 6.579, -13.9], [-1.392, 2.769, -13.248], [1.505, 3.268, -13.247], [-2.462, 4.798, -12.544], [-0.09, 4.534, -11.923], [0.203, 1.504, -11.922], [-1.204, 6.579, -11.231], [1.545, 3.096, -10.655], [-1.434, 2.944, -10.657], [-1.26, 4.774, -7.819], [-2.523, 6.804, -7.82], [-1.258, 1.209, -7.818], [-3.777, 4.771, -7.82], [0.0, 3.249, -7.817], [-2.511, 3.246, -7.814], [-2.521, 6.214, -6.9], [-1.259, 1.801, -6.899], [1.257, 1.802, -6.902], [-1.261, 5.363, -6.899], [-0.0, 2.655, -6.9], [-2.518, 2.653, -6.896], [-0.003, 3.568, -5.67], [-1.259, 4.453, -5.668], [-3.777, 4.449, -5.674], [0.0, 0.004, -5.668], [1.258, 4.448, -5.668], [-2.517, 3.57, -5.669], [0.001, 2.673, -4.409], [-2.52, 2.677, -4.409], [-3.777, 5.339, -4.409], [-1.262, 1.784, -4.406], [-1.257, 5.341, -4.405], [-2.517, 6.231, -4.406], [-2.518, 3.561, -3.147], [-1.259, 4.451, -3.147], [-2.518, 7.121, -3.147], [-3.777, 4.451, -3.147], [0.0, 3.561, -3.147], [-1.259, 0.89, -3.147], [-1.259, 5.341, -1.888], [-2.518, 2.67, -1.888], [-3.777, 5.341, -1.888], [-2.518, 6.231, -1.888], [-1.259, 1.78, -1.888], [0.0, 2.67, -1.888], [-2.518, 3.561, -0.629], [-1.259, 4.451, -0.629], [-2.518, 7.121, -0.629], [-3.777, 4.451, -0.629], [0.0, 3.561, -0.629], [1.259, 4.451, -0.629], [-1.259, 5.341, 0.629], [-2.518, 2.67, 0.629], [-3.777, 5.341, 0.629], [-2.518, 6.231, 0.629], [-1.259, 1.78, 0.629], [0.0, 2.67, 0.629], [-2.518, 3.561, 1.888], [-1.259, 4.451, 1.888], [-2.518, 7.121, 1.888], [-3.777, 4.451, 1.888], [0.0, 3.561, 1.888], [1.259, 4.451, 1.888], [-1.259, 5.341, 3.147], [-2.518, 2.67, 3.147], [-3.777, 5.341, 3.147], [-2.518, 6.231, 3.147], [-1.259, 1.78, 3.147], [0.0, 2.67, 3.147], [0.001, -0.003, 4.407], [-0.001, 3.559, 4.407], [-2.518, 3.56, 4.406], [1.26, 4.448, 4.406], [-1.259, 4.45, 4.407], [-3.776, 4.448, 4.405], [-1.257, 5.339, 5.666], [-1.259, 1.777, 5.668], [-2.516, 6.23, 5.668], [-0.001, 2.672, 5.668], [-2.517, 2.671, 5.667], [1.257, 1.779, 5.664], [1.258, 4.446, 6.932], [2.518, 3.564, 6.93], [-0.002, 3.562, 6.932], [-1.26, 4.448, 6.928], [-2.519, 3.564, 6.929], [-3.776, 4.45, 6.928], [0.0, 2.649, 8.16], [-2.52, 6.21, 8.157], [-1.26, 5.356, 8.16], [-1.258, 1.795, 8.163], [-2.517, 2.648, 8.158], [1.258, 1.797, 8.162], [-2.521, 6.801, 9.076], [-1.255, 4.764, 9.078], [-2.514, 3.243, 9.075], [0.007, 3.247, 9.076], [-1.261, 1.2, 9.078], [-3.774, 4.765, 9.079], [-0.768, 3.516, 11.93], [-1.62, 6.37, 11.938], [0.066, 1.384, 12.503], [-2.233, 1.749, 13.2], [-2.67, 4.573, 13.199], [1.326, 3.162, 13.818], [-0.944, 3.493, 14.524], [-3.958, 2.828, 14.526], [0.067, 1.38, 15.174], [-2.651, 4.651, 15.816], [-2.251, 1.669, 15.816], [1.326, 3.16, 16.432], [-3.912, 2.849, 17.162], [-0.989, 3.471, 17.162], [0.067, 1.38, 17.856], [-2.229, 1.698, 18.499], [-2.672, 4.622, 18.499], [1.326, 3.16, 19.143], [-3.903, 2.881, 19.788], [-0.998, 3.439, 19.788], [0.067, 1.379, 20.43], [-2.645, 4.64, 21.125], [-2.256, 1.679, 21.125], [1.326, 3.16, 21.854], [-0.978, 3.469, 22.471], [-3.923, 2.851, 22.47]]}}], "notes_on_the_results": {"notes": ["at hole barriers under 0.59 eV the Fermi level is inside r²SCAN's own valence band, whose holes may hold the barrier up", "the search could add or remove atoms at the chemical potentials given, as if from a reservoir, and the interface energy includes what that gained; had the two crystals been their only source, with pure elements left over, the same cells would give 1.65 J/m², or less if those elements reacted in turn"]}, "run_times": ["structure search with the learned potential PET-MAD (125 atoms): 1,023 s on 16 vCPUs (AMD EPYC).", "r²SCAN relaxation in our DFT code (125 atoms): 148 s on 16 vCPUs (Intel Xeon).", "r²SCAN single point in our DFT code (125 atoms): 193 s on 16 vCPUs (Intel Xeon)."]}